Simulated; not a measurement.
{"property": "formation energy and charge levels of a defect in a 2D semiconductor or insulator", "host": "monolayer h-BN (honeycomb)", "formula": "BN", "defect": "Hf on a site of N", "symbol": "Hf_N", "series": ["Atoms on a site of N, in monolayer h-BN, with what is put in changing", "Monolayers with Hf on the site of an anion, with the host changing"], "method": "Plane-wave PAW DFT in our DFT code, on a free-standing monolayer that repeats only in its plane, with no symmetry and no vibrations. r²SCAN+rVV10 made 87 rough relaxations in a cell of 50 sites at one k-point, from different sites, remade bonds, random moves and net spins, and from the lowest neutral shapes among 120 relaxations in the learned potential PET-MAD and in another. r²SCAN+rVV10 relaxed the lowest few at each charge in the main cell of 162 sites at Γ, and HSE06, which has no dispersion here, relaxed the lowest few of those, and each charge's shape at the next. r²SCAN+rVV10 also tried HSE06's lowest. rev-vdW-DF2 relaxed only r²SCAN+rVV10's lowest, or failing that HSE06's. Each of these three functionals has its own lattice, which is held. Forces were brought under 0.025 eV/Å. The charges from −2 to +2 were tried. The screened hybrid is a single point on HSE06's structure. It is r²SCAN with a share of exact exchange that follows the sheet's calculated screening, from 18% at short range to 100% at long range. Spin–orbit coupling is only in the values that name it, which are single points with any moment along the normal. Each listed charge's lowest state in the main cell was tested by our DFT code's search for lower electronic states. A charged cell is corrected to a lone defect by our own form of the dielectric-slab correction (after Komsa and others, Phys. Rev. X 4, 031044), with r²SCAN+rVV10's static polarisabilities and the far atoms' potentials. The large cell has 288 sites.", "lab_check_and_known_error": "This kind missed its lab check for levels, sites and ionisation energies, and passed it for the type of doping. The levels were measured by tunnelling in Mo and W dichalcogenides on substrates, while these sheets are free, and are themselves uncertain by 0.1 to 0.35 eV. With spin–orbit shifts added, HSE06's one-electron levels missed 21 measured depths by 0.30 eV on average (14% of the gap, against a mark of 10%), mostly by being shallower, and ordered 87% of clearly different pairs rightly. Its charge transition levels missed 12 by 0.29 eV (15%), the screened hybrid's by 0.27 (14%), and both ordered only 55% rightly. HSE06 had the measured type of doping in 24 of 26 cases, and the site, shape or spin in 10 of 14, some of them measured on thicker crystals, and two hosts' ionisation energies missed by 3% on average. Before doubtful measurements were set aside those were 25 of 29, 10 of 15 and, for three hosts, 6%. No formation energy was checked against a measurement. In r²SCAN+rVV10, and mostly in Mo and W dichalcogenides, a cell about twice as large moved formation energies and levels by 0.02 eV on average (under 1% of the mean energy or gap), though a shallow carrier's can move by 0.2. In that functional VASP repeated 49 formation energies to 0.02 eV on average (0.7% of their mean size), and 99 levels to under 0.01 eV (0.3% of the gap). In 59 cases from across this kind, a search with three times the starts found an HSE06 state that was over 0.1 eV lower (4% of a typical gap) at 10 of 195 charges, by up to 0.85 eV, though at none in a Mo or W dichalcogenide.", "definitions": "A defect counts as named while its guests stay near their sites and no other atom leaves its own by most of a bond. Other defects of the same atoms, such as swaps, weren't searched in full. Charge transition levels are thermodynamic, between the lowest shapes and spins found at each charge, and include the weakly screened energy of charging a sheet in vacuum. Of the band gaps, only the screened hybrid's and G₀W₀'s have that energy too, so a level just beyond another method's edge (a negative depth) can be inside a free sheet's gap. The screened hybrid's depths can be a few tenths of an eV too large, as its gap is mostly wider than G₀W₀'s and lacks spin–orbit coupling. A substrate or a dielectric would narrow the gap, and make donors and acceptors shallower. A carrier spreads over the cell if its mean weight on the outer half of the atoms is over 60% of that on all. A charge that is only such a carrier isn't counted, and a method that doesn't hold a charge has no value for its levels. A defect that is positive at mid-gap acts as a donor, and one that is negative as an acceptor, while a neutral one may still be a deep trap. There two charges are given where a level lies within 0.1 eV, and a neutral defect's spread carrier counts as given up. The screening length is 2π times the in-plane polarisability. One-electron levels are Kohn–Sham eigenvalues above that method's valence band, aligned by the far atoms with no charge correction. They're among the ten bands on either side of the last filled one, less those that spread over the cell. Without spin or spin–orbit coupling each holds two electrons. HSE06's solid reservoirs have r²SCAN+rVV10's cells, which are scaled to its own minimum unless they hold layers, chains or molecules. In a limit that is rich in one of the host's elements, the monolayer sets the other's, and no further compound is considered. A method in which the monolayer is unstable against its elements has no such limits. Heights count from the bent sheet, and nearest atoms are in Å from the defect's middle, with z along the normal. Moments are Hirshfeld's. A small v is a vacancy.", "notes": ["The bottom of this sheet's conduction band is a weakly bound state near the vacuum level, so depths from it are less sure.", "In HSE06 and r²SCAN+rVV10 neutral Hf_N is metastable, since the same atoms are lower as another defect, which is described at the end. No barrier between them was calculated, and no other neutral value is of that form.", "Hf_N(+2) is counted, in r²SCAN+rVV10 and the runs that start from it, with another shape. There: One Hf lies 1.62 Å along the normal and 0.75 Å sideways from a site of N, with 4 B at 2.14, 2.16, 2.61 and 2.67 Å and 2 N at 2.38 and 2.42 Å. The sheet bends by 0.5 Å across the cell.", "Hf_N(+2) bends or strains the whole cell, so its energy depends on the cell's size.", "Hf_N(+2) ended with another shape in rev-vdW-DF2 than it started with.", "Hf_N(+1) is counted, in r²SCAN+rVV10 and the runs that start from it, with a net spin of 2 μB and another shape. There: One Hf lies 1.90 Å along the normal and 0.18 Å sideways from a site of N, with 3 B at 2.28 and 2.33 (×2) Å. The sheet bends by 0.6 Å across the cell.", "Hf_N(+1) bends or strains the whole cell, so its energy depends on the cell's size.", "Hf_N(-1) bends or strains the whole cell, so its energy depends on the cell's size.", "At the charge -2, HSE06 didn't hold a further electron at the defect.", "In the screened hybrid the charge +2 is stable over less than 0.15 eV, which is within the method's error."], "host_values": {"lattice_constants_Å": {"HSE06": [2.495], "r²SCAN+rVV10": [2.499], "rev-vdW-DF2": [2.509]}, "bonds_in_HSE06_Å": {"B–N": [1.44]}, "band_gap_eV": {"HSE06": 5.67, "screened hybrid": 7.72, "r²SCAN+rVV10": 5.21, "rev-vdW-DF2": 4.36, "r²SCAN+rVV10 with spin–orbit coupling": 5.21, "G₀W₀ from r²SCAN, on HSE06's structure": 7.34}, "valence_band_from_the_vacuum_eV": {"HSE06": -6.57, "screened hybrid": -7.85, "r²SCAN+rVV10": -6.04, "rev-vdW-DF2": -5.97, "r²SCAN+rVV10 with spin–orbit coupling": -6.04}, "static_screening_length_in_r²SCAN+rVV10_Å": 8.6, "formation_energy_eV_per_formula_unit": {"HSE06": -2.67, "r²SCAN+rVV10": -2.69, "rev-vdW-DF2": -2.55}}, "formation_energy_when_neutral_eV": {"caution": "Some of these results are doubtful; see the notes after them.", "from hcp Hf and N₂ gas": {"HSE06": 10.64, "r²SCAN+rVV10": 10.82, "rev-vdW-DF2": 10.26, "r²SCAN+rVV10 in the large cell": 10.81}, "on the two limits": "They are lower bounds, since a guest's own compounds with the host's elements may form first, which can raise them by several eV.", "B-rich, with Hf from hcp Hf": {"HSE06": 7.97, "r²SCAN+rVV10": 8.13, "rev-vdW-DF2": 7.71}, "N-rich, with Hf from hcp Hf": {"HSE06": 10.64, "r²SCAN+rVV10": 10.82, "rev-vdW-DF2": 10.26}, "notes_on_the_results": {"caution": ["At the charge 0 the same atoms were 1.5 eV lower as another defect, in HSE06, which isn't counted. The defect bends or strains the whole cell, so its energies depend on the cell's size, and a substrate would change them."]}}, "charge_with_the_Fermi_level_at_mid_gap": {"HSE06": "0", "screened hybrid": "0", "r²SCAN+rVV10": "0", "rev-vdW-DF2": "0"}, "charges_stable_within_the_gap": {"HSE06": [1, 0, -1], "screened hybrid": [2, 1, 0, -1]}, "charge_transition_levels": [{"transition": "(+2/+1)", "from_the_vacuum_eV": {"HSE06": -7.71, "screened hybrid": -7.75, "r²SCAN+rVV10": -7.59, "rev-vdW-DF2": -7.71, "r²SCAN+rVV10 with spin–orbit coupling": -7.59, "r²SCAN+rVV10 in the large cell": -7.58}, "above_the_valence_band_eV": {"HSE06": -1.14, "screened hybrid": 0.09, "r²SCAN+rVV10": -1.55, "rev-vdW-DF2": -1.74, "r²SCAN+rVV10 with spin–orbit coupling": -1.55, "r²SCAN+rVV10 in the large cell": -1.54}, "below_the_conduction_band_eV": {"HSE06": 6.81, "screened hybrid": 7.63, "r²SCAN+rVV10": 6.76, "rev-vdW-DF2": 6.1, "r²SCAN+rVV10 with spin–orbit coupling": 6.76, "r²SCAN+rVV10 in the large cell": 6.75}, "notes_on_the_results": {"caution": ["At the charge +2, r²SCAN+rVV10 has another shape or spin than HSE06, and rev-vdW-DF2 starts from that. At the charge +1, r²SCAN+rVV10 has another shape or spin than HSE06, and rev-vdW-DF2 starts from that."]}}, {"transition": "(+1/0)", "caution": "Some of these results are doubtful; see the notes after them.", "from_the_vacuum_eV": {"HSE06": -5.18, "screened hybrid": -5.23, "r²SCAN+rVV10": -5.15, "rev-vdW-DF2": -5.42, "r²SCAN+rVV10 with spin–orbit coupling": -5.15, "r²SCAN+rVV10 in the large cell": -5.15}, "above_the_valence_band_eV": {"HSE06": 1.39, "screened hybrid": 2.62, "r²SCAN+rVV10": 0.89, "rev-vdW-DF2": 0.56, "r²SCAN+rVV10 with spin–orbit coupling": 0.89, "r²SCAN+rVV10 in the large cell": 0.89}, "below_the_conduction_band_eV": {"HSE06": 4.28, "screened hybrid": 5.1, "r²SCAN+rVV10": 4.32, "rev-vdW-DF2": 3.81, "r²SCAN+rVV10 with spin–orbit coupling": 4.32, "r²SCAN+rVV10 in the large cell": 4.31}, "notes_on_the_results": {"caution": ["At the charge +1, r²SCAN+rVV10 has another shape or spin than HSE06, and rev-vdW-DF2 starts from that. At the charge 0 the same atoms were 1.5 eV lower as another defect, in HSE06, which isn't counted."]}}, {"transition": "(0/-1)", "caution": "Some of these results are doubtful; see the notes after them.", "from_the_vacuum_eV": {"HSE06": -2.63, "screened hybrid": -2.6, "r²SCAN+rVV10": -2.58, "rev-vdW-DF2": -2.91, "r²SCAN+rVV10 with spin–orbit coupling": -2.58, "r²SCAN+rVV10 in the large cell": -2.59}, "above_the_valence_band_eV": {"HSE06": 3.94, "screened hybrid": 5.25, "r²SCAN+rVV10": 3.46, "rev-vdW-DF2": 3.06, "r²SCAN+rVV10 with spin–orbit coupling": 3.46, "r²SCAN+rVV10 in the large cell": 3.45}, "below_the_conduction_band_eV": {"HSE06": 1.73, "screened hybrid": 2.47, "r²SCAN+rVV10": 1.74, "rev-vdW-DF2": 1.3, "r²SCAN+rVV10 with spin–orbit coupling": 1.75, "r²SCAN+rVV10 in the large cell": 1.75}, "notes_on_the_results": {"caution": ["At the charge 0 the same atoms were 1.5 eV lower as another defect, in HSE06, which isn't counted."]}}], "agreement_of_the_methods": "HSE06, r²SCAN+rVV10 and rev-vdW-DF2 agree on the sign of the formation energy from the elements, and span 0.56 eV, or 5% of the largest. HSE06, screened hybrid, r²SCAN+rVV10 and rev-vdW-DF2 agree on its charge at mid-gap. From the vacuum, the 4 functionals' (+2/+1) levels span 0.16 eV, or 3% of HSE06's gap. From the vacuum, the 4 functionals' (+1/0) levels span 0.27 eV, or 5% of HSE06's gap. From the vacuum, the 4 functionals' (0/-1) levels span 0.33 eV, or 6% of HSE06's gap.", "states": [{"charge": 2, "method": "HSE06", "net_spin_μB": 1, "structure": "One Hf lies 1.70 Å along the normal and 1.07 Å sideways from a site of N, with 4 B at 2.14 (×2), 2.55 and 3.10 Å and 2 N at 2.29 Å. The sheet bends by 0.7 Å across the cell.", "largest_moments_μB": ["Hf 0.52", "B 0.07", "B 0.07", "B 0.06"], "Bader_charges_e": ["Hf +1.52"], "one_electron_levels_in_the_gap_eV": {"HSE06": ["1.50: up, empty, 62% on Hf, 22% on B, 16% on N", "1.76: up, empty, 80% on Hf, 14% on B, 6% on N", "2.66 (×2): up, empty, 74% on Hf, 17% on B, 9% on N", "3.68: up, empty, 60% on B, 20% on Hf, 20% on N", "4.50: up, empty, 44% on Hf, 35% on B, 21% on N", "4.68: up, empty, 61% on B, 22% on Hf, 17% on N", "4.83: up, empty, 71% on B, 23% on N, 6% on Hf", "5.16: up, empty, 68% on B, 26% on N, 6% on Hf", "5.43: up, empty, 59% on B, 33% on N, 8% on Hf", "1.38: down, empty, 41% on B, 39% on Hf, 20% on N", "1.67: down, empty, 60% on Hf, 24% on B, 16% on N", "2.02: down, empty, 81% on Hf, 13% on B, 6% on N", "2.81: down, empty, 74% on Hf, 16% on B, 10% on N", "3.05: down, empty, 73% on Hf, 18% on B, 10% on N", "3.95: down, empty, 59% on B, 21% on N, 19% on Hf", "4.65: down, empty, 43% on B, 37% on Hf, 19% on N", "4.88: down, empty, 62% on B, 20% on Hf, 18% on N", "5.07: down, empty, 69% on B, 24% on N, 8% on Hf", "5.24: down, empty, 69% on B, 26% on N, 5% on Hf"], "r²SCAN+rVV10 with spin–orbit coupling": ["0.48: empty", "0.64: empty", "0.93: empty", "1.41: empty", "1.70: empty", "2.18: empty", "2.29: empty", "2.35: empty", "2.59: empty", "2.92: empty", "3.04: empty", "3.65: empty", "3.75: empty", "4.15 (×2): empty", "4.35: empty", "4.41: empty", "4.46: empty", "4.54: empty", "4.66: empty"]}, "charge_correction_eV": 3.83, "nearest_atoms": ["Hf 0.46 -0.27 2.24", "B -1.77 1.02 0.52", "B -0.61 -1.30 0.71", "B 0.82 1.19 0.71", "N 0.76 -1.88 0.65", "N 2.01 0.28 0.65", "N -1.67 2.41 0.42", "N -2.93 0.24 0.42", "B 2.05 -1.18 0.47", "N -1.76 -1.95 0.28", "N 0.81 2.49 0.27", "B -0.45 3.20 0.28", "B -3.00 -1.21 0.28"], "next_states_found": [{"higher_by_eV": {"HSE06": 0.01}, "net_spin_μB": 1, "structure": "One Hf lies 1.62 Å along the normal and 0.77 Å sideways from a site of N, with 4 B at 2.15 (×2), 2.63 and 2.65 Å and 2 N at 2.37 and 2.39 Å. The sheet bends by 0.5 Å across the cell."}, {"higher_by_eV": {"HSE06": 0.05}, "net_spin_μB": 1, "structure": "One Hf lies 1.67 Å along the normal and 0.64 Å sideways from a site of N, with 4 B at 2.14, 2.28, 2.43 and 3.08 Å and 2 N at 2.48 and 2.73 Å. The sheet bends by 0.5 Å across the cell."}]}, {"charge": 1, "method": "HSE06", "net_spin_μB": 0, "structure": "One Hf lies 1.71 Å along the normal and 0.49 Å sideways from a site of N, with 3 B at 2.16 and 2.26 (×2) Å and 2 N at 2.76 Å. The sheet bends by 0.6 Å across the cell.", "Bader_charges_e": ["Hf +1.29"], "one_electron_levels_in_the_gap_eV": {"HSE06": ["0.34: filled, 42% on B, 35% on Hf, 23% on N", "0.43: filled, 38% on B, 37% on Hf, 25% on N", "2.41: empty, 58% on Hf, 28% on B, 14% on N", "3.51 (×2): empty, 66% on Hf, 24% on B, 11% on N", "3.76: empty, 71% on Hf, 19% on B, 10% on N", "4.32: empty, 49% on B, 35% on Hf, 17% on N", "4.84: empty, 46% on Hf, 31% on B, 23% on N", "5.22: empty, 41% on B, 36% on Hf, 23% on N"], "r²SCAN+rVV10 with spin–orbit coupling": ["0.10: filled", "0.40: filled", "1.64: empty", "1.77: empty", "2.00: empty", "2.19: empty", "2.68: empty", "2.79: empty", "2.97: empty", "3.15: empty", "3.43: empty", "3.58: empty", "3.63: empty", "3.68: empty", "4.19: empty", "4.55: empty", "5.04: empty", "5.09 (×2): empty", "5.13 (×3): empty"]}, "charge_correction_eV": 1.01, "nearest_atoms": ["Hf 0.00 -0.25 -2.13", "B 0.00 -1.20 -0.20", "B -1.39 0.99 -0.83", "B 1.39 0.99 -0.84", "N 1.25 -1.89 -0.31", "N -1.25 -1.89 -0.30", "N -1.27 2.40 -0.56", "N 1.27 2.40 -0.56", "N -2.56 0.25 -0.42", "N 2.56 0.25 -0.43", "B 0.00 3.11 -0.52", "B -2.54 -1.17 -0.29", "B 2.54 -1.17 -0.30"], "next_states_found": [{"higher_by_eV": {"HSE06": 0.06}, "net_spin_μB": 2, "structure": "One Hf lies 1.92 Å along the normal and 0.14 Å sideways from a site of N, with 3 B at 2.28 and 2.35 (×2) Å. The sheet bends by 0.6 Å across the cell."}, {"higher_by_eV": {"HSE06": 0.38}, "net_spin_μB": 0, "structure": "One Hf lies 1.73 Å along the normal and 1.09 Å sideways from a site of N, with 4 B at 2.11 (×2), 2.57 and 3.03 Å and 2 N at 2.34 Å. The sheet bends by 0.6 Å across the cell."}]}, {"charge": 0, "method": "HSE06", "net_spin_μB": 1, "structure": "One Hf lies 1.93 Å along the normal and 0.10 Å sideways from a site of N, with 3 B at 2.27 (×2) and 2.30 Å. The sheet bends by 0.7 Å across the cell.", "largest_moments_μB": ["Hf 0.64", "B 0.08", "B 0.06", "B 0.06"], "Bader_charges_e": ["Hf +0.98"], "one_electron_levels_in_the_gap_eV": {"HSE06": ["1.36: up, filled, 46% on B, 34% on Hf, 20% on N", "1.47: up, filled, 39% on B, 39% on Hf, 21% on N", "1.97: up, filled, 55% on Hf, 31% on B, 14% on N", "4.41: up, empty, 68% on Hf, 23% on B, 9% on N", "4.44: up, empty, 73% on Hf, 21% on B, 7% on N", "4.48: up, empty, 75% on Hf, 17% on B, 8% on N", "5.03: up, empty, 57% on Hf, 26% on B, 17% on N", "5.12: up, empty, 58% on Hf, 24% on B, 18% on N", "1.45: down, filled, 46% on B, 34% on Hf, 21% on N", "1.79: down, filled, 43% on B, 39% on Hf, 19% on N", "3.37: down, empty, 51% on Hf, 36% on B, 13% on N", "4.64: down, empty, 72% on Hf, 21% on B, 7% on N", "4.77: down, empty, 65% on Hf, 26% on B, 9% on N", "4.96: down, empty, 69% on Hf, 22% on B, 8% on N", "5.34: down, empty, 54% on Hf, 27% on B, 20% on N", "5.51: down, empty, 47% on Hf, 30% on B, 24% on N"], "r²SCAN+rVV10 with spin–orbit coupling": ["1.28: filled", "1.35 (×2): filled", "1.62: filled", "1.70: filled", "2.76: empty", "3.54: empty", "3.66: empty", "3.77: empty", "3.87: empty", "4.02: empty", "4.19: empty", "4.44: empty", "4.55: empty", "4.71: empty", "4.95: empty", "4.98: empty", "5.10: empty"]}, "nearest_atoms": ["Hf 0.00 -0.05 -2.58", "B 0.00 -1.40 -0.73", "B -1.37 0.80 -0.99", "B 1.37 0.80 -0.99", "N 1.25 -2.10 -0.48", "N -1.25 -2.10 -0.48", "N -1.26 2.21 -0.59", "N 1.26 2.21 -0.59", "N 2.54 0.05 -0.55", "N -2.55 0.05 -0.55", "B 0.00 2.91 -0.52", "B 2.52 -1.38 -0.43", "B -2.52 -1.38 -0.43"]}, {"charge": -1, "method": "HSE06", "net_spin_μB": 0, "structure": "One Hf lies 2.00 Å along the normal from a site of N, with 3 B at 2.27 Å. The sheet bends by 0.8 Å across the cell.", "Bader_charges_e": ["Hf +0.74"], "one_electron_levels_in_the_gap_eV": {"HSE06": ["0.18: filled, 74% on N, 23% on B", "0.50: filled, 85% on N, 15% on B", "2.78 (×2): filled, 49% on B, 33% on Hf, 18% on N", "3.25: filled, 53% on Hf, 35% on B, 12% on N", "5.26: empty, 68% on Hf, 24% on B, 8% on N", "5.62 (×2): empty, 52% on Hf, 28% on B, 20% on N"], "r²SCAN+rVV10 with spin–orbit coupling": ["0.17 (×2): filled", "0.49 (×2): filled", "2.58 (×2): filled", "2.68 (×2): filled", "2.92 (×2): filled", "4.67 (×2): empty", "4.90 (×2): empty", "4.96 (×2): empty"]}, "charge_correction_eV": 0.93, "nearest_atoms": ["Hf 0.00 0.00 -2.71", "B 1.29 0.75 -0.99", "B 0.00 -1.49 -0.99", "B -1.29 0.75 -0.99", "N -1.25 2.17 -0.55", "N 1.25 2.17 -0.54", "N 1.25 -2.17 -0.55", "N 2.50 0.00 -0.55", "N -2.51 0.00 -0.55", "N -1.25 -2.17 -0.55", "B 0.00 2.87 -0.46", "B 2.48 -1.44 -0.46", "B -2.49 -1.44 -0.46"]}], "lowest_neutral_shapes_of_the_search": [{"method": "r²SCAN+rVV10, roughly, in the small cell", "above_the_lowest_eV": 0.0, "net_spin_μB": 1, "structure": "One Hf lies 1.91 Å along the normal and 0.14 Å sideways from a site of N, with 3 B at 2.26 (×2) and 2.29 Å. The sheet bends by 0.4 Å across the cell."}, {"method": "r²SCAN+rVV10, roughly, in the small cell", "above_the_lowest_eV": 0.61, "net_spin_μB": 1, "structure": "One B lies 0.83 Å along the normal and 0.81 Å sideways from a site of B, with 1 N at 1.66 Å, 1 B at 1.69 Å and 1 Hf at 2.13 Å. From it, that site's other neighbours are 1 N at 2.88 Å. One Hf lies 1.19 Å along the normal and 0.48 Å sideways from a site of B, with 3 N at 2.00, 2.26 and 2.94 Å and 6 B at 2.13, 2.31, 2.70, 2.82, 2.94 and 3.11 Å. A site of N is empty, and around it B–B is 2.86 Å, against 2.50 Å in the perfect sheet. Those two sites are 1.44 Å apart. The sheet bends by 0.6 Å across the cell."}, {"method": "r²SCAN+rVV10, roughly, in the small cell", "above_the_lowest_eV": 0.87, "net_spin_μB": 1, "structure": "One B lies 0.45 Å along the normal and 0.86 Å sideways from a site of B, with 1 N at 1.48 Å, 1 B at 1.72 Å and 1 Hf at 2.13 Å. From it, that site's other neighbours are 1 N at 2.55 Å. One Hf lies 1.81 Å along the normal and 0.86 Å sideways from a site of B, with 2 N at 2.02 and 2.77 Å and 3 B at 2.13, 2.28 and 2.70 Å. A site of N is empty, and around it B–B is 2.89 Å, against 2.50 Å in the perfect sheet. Those two sites are 1.44 Å apart. The sheet bends by 0.8 Å across the cell."}, {"method": "r²SCAN+rVV10, roughly, in the small cell", "above_the_lowest_eV": 1.01, "net_spin_μB": 1, "structure": "One Hf lies 1.83 Å along the normal and 1.10 Å sideways from a site of N, with 4 B at 2.18, 2.40, 2.95 and 2.97 Å and 2 N at 2.35 and 2.44 Å. Of the host's atoms, these have drawn together: B–B from 2.50 to 1.89 Å. The sheet bends by 0.4 Å across the cell."}], "the_same_neutral_atoms_as_another_defect": {"lower_by_eV": {"HSE06": 1.51, "r²SCAN+rVV10": 1.73}, "method": "HSE06", "net_spin_μB": 1, "structure": "One B lies 0.98 Å along the normal and 0.25 Å sideways from a site of N, with 2 B at 1.65 Å and 1 Hf at 2.10 Å. One Hf lies 1.56 Å along the normal and 0.32 Å sideways from a site of B, with 2 N at 1.98 Å and 5 B at 2.10, 2.84 (×2) and 3.08 (×2) Å. Those two sites are 1.44 Å apart. The sheet bends by 1.0 Å across the cell."}, "run_times": ["r²SCAN+rVV10 single point in our DFT code (50 atoms): 9 s on 4 vCPUs (AMD EPYC).", "r²SCAN+rVV10 rough relaxations of the search, up to eight in turn, in our DFT code, 20 runs (50 atoms): 33 to 19,310 s each on 4 vCPUs (AMD EPYC, Intel Xeon).", "relaxations with a learned potential, and not DFT (50 atoms): 14 s on one shared H100.", "relaxations with the learned potential PET-MAD, and not DFT (50 atoms): 135 s on 16 vCPUs (AMD EPYC).", "r²SCAN+rVV10 single point in our DFT code, 6 runs (162 atoms): 28 to 182 s each on 16 vCPUs (AMD EPYC, Intel Xeon, Intel Xeon 6975P-C).", "r²SCAN+rVV10 relaxation in our DFT code, 13 runs (162 atoms): 129 to 1,715 s each on 16 vCPUs (AMD EPYC, Intel Xeon, Intel Xeon 6975P-C).", "HSE06 single point in our DFT code (162 atoms): 16 s on one H200.", "HSE06 relaxation in our DFT code, 16 runs (162 atoms): 14 to 67 s each on one H100.", "r²SCAN+rVV10 search for a lower electronic state in our DFT code, 7 runs (162 atoms): 129 to 551 s each on 16 vCPUs (AMD EPYC, Intel Xeon, Intel Xeon 6975P-C).", "HSE06 search for a lower electronic state in our DFT code, 7 runs (162 atoms): 33 to 62 s each on one H100.", "screened hybrid single point in our DFT code (162 atoms): 33 s on one H200.", "screened hybrid single point with a search for a lower electronic state in our DFT code, 4 runs (162 atoms): 50 to 115 s each on one H100.", "rev-vdW-DF2 single point in our DFT code (162 atoms): 27 s on 16 vCPUs (AMD EPYC).", "rev-vdW-DF2 relaxation with a search for a lower electronic state in our DFT code, 4 runs (162 atoms): 155 to 762 s each on 16 vCPUs (AMD EPYC, Intel Xeon).", "r²SCAN+rVV10 spin–orbit single point in our DFT code (162 atoms): 14 s on one H200.", "r²SCAN+rVV10 spin–orbit single point with a search for a lower electronic state in our DFT code, 4 runs (162 atoms): 18 to 37 s each on one H100.", "r²SCAN+rVV10 single point in our DFT code (288 atoms): 11 s on one H200.", "r²SCAN+rVV10 relaxation in our DFT code, 4 runs (288 atoms): 21 to 71 s each on one H100."]}